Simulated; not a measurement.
{"material": "amorphous SiO₂/largely crystalline HfO₂ with an oxide layer of 50% Bi and 50% La", "family": "dipole layers between amorphous silica and largely crystalline hafnia", "design": {"dopant": "La", "codopant": "Bi", "share": 50}, "added_cations_1e14_per_cm2": {"Bi": 3.63, "La": 3.63}, "method": "Learned potentials made this structure. NEP89 quenched the two films, and PET-MAD relaxed them, and then, with every mass set to 25 u, melted the middle of the stack at 5000 K, held it at 3200 K for 4.5 ps, cooled it to 1400 K in 9 ps and then to 100 K, and relaxed it. r²SCAN at 500 eV (PAW, Γ point, dipole correction) then relaxed it for up to 12 steps, towards 0.12 eV/Å. Atoms tagged 0 stayed where the potentials put them, and those tagged 2 moved as one body. The undoped stacks' and crystalline oxides' values were calculated beforehand in the DFT code, with the same PAW files. A threshold shift is the vacuum step of a blank, which is the same stack with a layer of HfO₂, less this stack's.", "check_against_measurements": "This method missed its check: for six elements, differences between mean shifts were 0.32 V off, where 0.25 was allowed and predicting no change gives 0.44. That supports a large change's direction, and not its size. The other quantities are unchecked. No measured shift was compared for Bi.", "limits": "There is no silicon channel, gate metal or fixed charge, and the layer was put at the interface by hand. The potentials have no explicit long-range electrostatics. PET-MAD's energies favour large dipoles more than r²SCAN's do, so it probably exaggerates differences between layers. The slab's free faces can set its gap. The melt's height is fixed by an assumed volume for each oxide, which the added thickness mostly repeats.", "note": "This is one small glass. Its step scatters from glass to glass by 0.6 to 1.2 V, depending on the layer, so only the mean of many is a prediction. A state's shares are as the DFT code divides it among the atoms, and another division would give other shares.", "zero_of_the_shifts": "The blank only adds HfO₂ to HfO₂, which should shift nothing, yet its vacuum step lies 0.26 ± 0.05 V from that of the stack with no layer, for an unknown cause. So the zero of these shifts is unsure by about that much, and those from the blank were mostly more negative than the measured ones.", "threshold_shift_of_all_cells_V": {"mean": -0.727, "standard_error": 0.077, "cells": 128, "mean_from_the_stack_with_no_layer": -0.463}, "r2SCAN": {"vacuum_step_hafnia_less_silica_eV": -0.714, "slab_gap_eV": 3.86, "highest_filled_state_shares": {"O": 0.77, "Si": 0.0, "Hf": 0.02, "Bi": 0.17, "La": 0.03}, "lowest_empty_state_shares": {"O": 0.45, "Si": 0.02, "Hf": 0.01, "Bi": 0.46, "La": 0.06}, "threshold_shift_V": -0.083, "largest_force_left_eV_per_angstrom": 0.088, "dopants": {"Bi": {"effective_coordination_number": 3.21, "oxygen_bond_angstrom": 2.148, "share_of_its_oxygens_on_Si": 0.25, "share_of_its_oxygens_on_Hf": 0.42}, "La": {"effective_coordination_number": 4.87, "oxygen_bond_angstrom": 2.387, "share_of_its_oxygens_on_Si": 0.35, "share_of_its_oxygens_on_Hf": 0.41}}, "Si_O_Si_bridges": 43, "oxygens_on_one_Si": 10, "O_O_bonds": 0}, "structure_from_the_learned_potentials": {"cell_angstrom": [10.5, 10.5, 30.0], "elements": "O Si O O Si O O O Si O O O Si Si O O Si O O Si Si Si O O O O O O O Si Si O O Si O Si Si O Si O O O O O O O Si O O Si O Si O Si O Si O O O Si O O O Si O O Si Si O O O O O O Hf O O Hf O Hf O Hf O O Hf O O O O O O Hf O O Hf Hf O O Hf O Hf O O O O O O Hf Hf Hf O Hf O Hf Hf O Hf O O O O Hf O O O Hf Hf O O Hf O O O Hf O O Hf O O O Hf O O O O O Bi La O Bi O O La O Bi La O O O Bi O O La O", "tags": "11101001111001111000000001101101110011010000100011111010011010010000101122212222121121212211212111112211211111222112112211221221122212111222122111111111111111111111", "positions_angstrom": [[0.859, 8.011, 13.086], [1.66, 7.635, 17.126], [5.918, 6.105, 9.373], [5.727, 4.44, 7.533], [4.191, 7.771, 11.918], [9.86, 3.636, 6.133], [4.069, 10.345, 7.872], [8.222, 8.075, 13.081], [2.019, 1.648, 11.139], [7.121, 3.991, 9.997], [5.653, 7.483, 12.517], [3.89, 1.062, 5.529], [5.192, 7.603, 6.317], [5.84, 1.826, 11.275], [0.808, 4.705, 9.921], [3.222, 5.747, 9.322], [1.622, 6.017, 9.434], [2.062, 2.992, 5.882], [9.553, 6.292, 6.291], [6.739, 4.906, 8.691], [4.602, 10.347, 6.327], [10.162, 10.208, 6.759], [0.714, 2.523, 8.07], [4.682, 3.587, 5.445], [3.867, 2.398, 7.788], [7.331, 5.646, 12.416], [4.029, 0.317, 14.524], [0.279, 1.008, 5.962], [8.936, 2.298, 9.336], [8.465, 8.626, 9.617], [3.622, 2.554, 6.168], [1.34, 7.149, 10.58], [5.218, 0.596, 12.131], [7.241, 7.267, 12.107], [6.201, 0.14, 6.494], [4.479, 6.776, 9.161], [1.49, 6.864, 12.199], [8.753, 5.267, 18.951], [4.22, 1.172, 8.814], [3.076, 1.276, 9.986], [7.399, 4.626, 5.557], [4.439, 8.884, 5.619], [8.222, 4.952, 8.004], [5.248, 6.187, 5.523], [5.565, 1.47, 9.685], [1.017, 6.368, 7.999], [5.783, 4.693, 5.94], [9.318, 7.638, 8.627], [1.606, 7.948, 18.765], [0.547, 4.199, 11.43], [2.451, 0.82, 12.485], [3.907, 0.127, 12.951], [0.286, 6.716, 17.076], [8.778, 4.847, 6.458], [7.466, 1.937, 11.506], [7.301, 9.563, 6.997], [8.658, 9.953, 6.218], [0.563, 1.252, 10.517], [3.124, 6.626, 12.388], [10.303, 7.266, 7.383], [5.192, 3.174, 11.897], [10.142, 0.188, 8.313], [4.367, 7.405, 7.688], [8.281, 3.036, 10.603], [7.586, 9.566, 8.6], [0.325, 8.695, 6.729], [10.347, 1.604, 9.081], [0.586, 2.57, 6.454], [9.508, 3.645, 11.509], [6.732, 8.081, 6.594], [9.29, 9.529, 10.624], [4.3, 7.904, 10.308], [8.774, 9.392, 22.54], [5.275, 6.67, 22.74], [1.776, 8.144, 24.125], [8.922, 10.408, 18.742], [3.517, 1.748, 24.549], [0.021, 0.307, 23.019], [5.268, 4.14, 22.543], [0.022, 5.556, 23.026], [8.027, 6.934, 15.923], [5.277, 8.143, 24.13], [5.396, 7.725, 18.796], [0.184, 1.748, 17.047], [7.023, 0.306, 23.026], [3.498, 7.996, 20.478], [7.02, 1.745, 24.554], [7.009, 5.289, 20.887], [0.025, 9.439, 24.492], [1.773, 6.669, 22.738], [7.054, 7.983, 20.693], [8.747, 3.847, 20.4], [1.771, 1.42, 22.733], [3.613, 9.105, 12.553], [8.769, 2.892, 24.13], [1.736, 9.203, 20.433], [3.53, 0.014, 20.863], [3.093, 6.904, 17.058], [6.967, 1.308, 19.138], [7.025, 2.756, 20.657], [1.769, 2.891, 24.127], [7.028, 9.439, 24.503], [3.533, 0.923, 17.116], [8.642, 2.462, 18.72], [3.524, 7.0, 24.549], [1.266, 8.932, 16.267], [9.639, 4.1, 15.948], [5.251, 3.86, 20.425], [0.03, 1.336, 19.082], [3.654, 6.51, 19.058], [0.021, 1.745, 24.55], [3.522, 5.556, 23.024], [8.774, 6.67, 22.738], [3.478, 1.322, 19.2], [1.806, 3.936, 20.439], [8.772, 1.422, 22.737], [10.453, 6.496, 19.237], [10.491, 7.987, 20.646], [3.527, 9.442, 24.501], [0.026, 6.997, 24.554], [0.002, 2.769, 20.527], [8.796, 9.176, 20.393], [5.28, 9.39, 22.544], [5.273, 1.418, 22.74], [5.255, 2.423, 18.917], [8.776, 8.143, 24.127], [7.022, 5.555, 23.028], [5.312, 5.243, 18.9], [1.869, 2.626, 18.822], [3.522, 0.306, 23.023], [7.012, 4.188, 24.504], [1.779, 9.391, 22.54], [1.712, 0.094, 18.992], [5.269, 2.894, 24.129], [7.053, 0.028, 20.779], [10.474, 0.033, 20.87], [5.272, 9.07, 20.416], [8.763, 4.142, 22.546], [7.026, 6.996, 24.555], [1.769, 4.14, 22.544], [7.033, 6.524, 19.277], [0.014, 4.188, 24.5], [3.518, 4.191, 24.501], [3.509, 2.763, 20.713], [6.791, 0.903, 16.983], [7.524, 7.666, 10.562], [1.136, 3.828, 16.658], [8.562, 2.048, 15.961], [10.493, 5.255, 20.896], [5.088, 10.163, 16.634], [1.75, 3.139, 11.7], [1.77, 5.387, 19.028], [9.838, 9.658, 12.726], [3.57, 5.288, 20.846], [8.822, 5.547, 14.595], [1.739, 0.669, 15.459], [1.758, 2.842, 14.995], [9.535, 0.11, 14.965], [8.716, 7.77, 18.775], [5.699, 4.614, 13.342], [5.226, 10.385, 18.887], [0.738, 5.419, 12.484], [9.221, 8.694, 16.561], [7.279, 3.887, 14.54]]}, "structure_after_r2SCAN": {"cell_angstrom": [10.5, 10.5, 30.0], "elements": "O Si O O Si O O O Si O O O Si Si O O Si O O Si Si Si O O O O O O O Si Si O O Si O Si Si O Si O O O O O O O Si O O Si O Si O Si O Si O O O Si O O O Si O O Si Si O O O O O O Hf O O Hf O Hf O Hf O O Hf O O O O O O Hf O O Hf Hf O O Hf O Hf O O O O O O Hf Hf Hf O Hf O Hf Hf O Hf O O O O Hf O O O Hf Hf O O Hf O O O Hf O O Hf O O O Hf O O O O O Bi La O Bi O O La O Bi La O O O Bi O O La O", "tags": "11101001111001111000000001101101110011010000100011111010011010010000101122212222121121212211212111112211211111222112112211221221122212111222122111111111111111111111", "positions_angstrom": [[0.851, 8.013, 13.061], [1.484, 7.664, 16.988], [5.924, 6.111, 9.363], [5.727, 4.44, 7.533], [4.171, 7.814, 11.896], [9.86, 3.636, 6.133], [4.069, 10.345, 7.872], [8.202, 8.135, 13.084], [2.017, 1.672, 11.124], [7.121, 3.996, 9.994], [5.635, 7.617, 12.525], [3.89, 1.062, 5.529], [5.192, 7.603, 6.317], [5.822, 1.848, 11.265], [0.786, 4.717, 9.907], [3.227, 5.737, 9.317], [1.626, 6.015, 9.432], [2.062, 2.992, 5.882], [9.553, 6.292, 6.291], [6.739, 4.906, 8.691], [4.602, 10.347, 6.327], [10.162, 10.208, 6.759], [0.714, 2.523, 8.07], [4.682, 3.587, 5.445], [3.867, 2.398, 7.788], [7.271, 5.722, 12.391], [3.99, 0.262, 14.495], [0.279, 1.008, 5.962], [8.934, 2.295, 9.336], [8.468, 8.633, 9.611], [3.622, 2.554, 6.168], [1.354, 7.151, 10.567], [5.204, 0.626, 12.136], [7.209, 7.343, 12.108], [6.201, 0.14, 6.494], [4.479, 6.776, 9.161], [1.498, 6.872, 12.186], [8.6, 5.29, 18.818], [4.22, 1.172, 8.814], [3.074, 1.278, 9.981], [7.399, 4.626, 5.557], [4.439, 8.884, 5.619], [8.222, 4.952, 8.004], [5.248, 6.187, 5.523], [5.568, 1.467, 9.674], [1.017, 6.368, 7.999], [5.783, 4.693, 5.94], [9.318, 7.638, 8.627], [1.403, 7.994, 18.616], [0.537, 4.217, 11.42], [2.432, 0.873, 12.486], [3.873, 0.142, 12.918], [0.124, 6.73, 16.928], [8.778, 4.847, 6.458], [7.45, 1.946, 11.497], [7.301, 9.563, 6.997], [8.658, 9.953, 6.218], [0.561, 1.264, 10.514], [3.134, 6.648, 12.383], [10.303, 7.266, 7.383], [5.167, 3.202, 11.85], [10.142, 0.188, 8.313], [4.367, 7.405, 7.688], [8.276, 3.037, 10.601], [7.586, 9.566, 8.6], [0.325, 8.695, 6.729], [10.347, 1.604, 9.081], [0.586, 2.57, 6.454], [9.502, 3.645, 11.511], [6.732, 8.081, 6.594], [9.307, 9.545, 10.592], [4.305, 7.911, 10.288], [8.621, 9.401, 22.403], [5.121, 6.678, 22.602], [1.622, 8.153, 23.988], [8.798, 10.422, 18.6], [3.363, 1.757, 24.412], [-0.132, 0.316, 22.882], [5.114, 4.149, 22.406], [-0.132, 5.565, 22.889], [7.846, 6.945, 15.892], [5.123, 8.152, 23.992], [5.244, 7.764, 18.649], [0.061, 1.792, 16.924], [6.869, 0.314, 22.889], [3.331, 8.016, 20.319], [6.867, 1.754, 24.417], [6.851, 5.304, 20.738], [-0.129, 9.448, 24.355], [1.619, 6.678, 22.6], [6.897, 7.991, 20.556], [8.595, 3.868, 20.264], [1.618, 1.429, 22.596], [3.529, 9.159, 12.433], [8.615, 2.901, 23.993], [1.576, 9.226, 20.295], [3.386, 0.024, 20.73], [2.93, 6.955, 16.923], [6.82, 1.332, 19.02], [6.874, 2.771, 20.531], [1.616, 2.9, 23.989], [6.874, 9.448, 24.365], [3.429, 0.892, 17.02], [8.492, 2.482, 18.596], [3.371, 7.008, 24.412], [1.078, 8.967, 16.141], [9.574, 4.111, 15.821], [5.104, 3.885, 20.287], [-0.12, 1.363, 18.951], [3.508, 6.536, 18.916], [-0.132, 1.754, 24.413], [3.369, 5.565, 22.887], [8.62, 6.679, 22.601], [3.34, 1.342, 19.085], [1.663, 3.962, 20.304], [8.618, 1.431, 22.6], [10.294, 6.524, 19.109], [10.341, 8.002, 20.529], [3.373, 9.451, 24.363], [-0.128, 7.006, 24.416], [-0.138, 2.795, 20.384], [8.646, 9.195, 20.266], [5.126, 9.399, 22.407], [5.119, 1.427, 22.603], [5.113, 2.453, 18.783], [8.622, 8.152, 23.99], [6.868, 5.564, 22.89], [5.154, 5.271, 18.754], [1.747, 2.669, 18.678], [3.368, 0.315, 22.886], [6.859, 4.197, 24.366], [1.625, 9.4, 22.402], [1.57, 0.131, 18.871], [5.115, 2.902, 23.991], [6.918, 0.043, 20.648], [10.318, 0.056, 20.732], [5.121, 9.078, 20.296], [8.61, 4.151, 22.408], [6.873, 7.004, 24.417], [1.616, 4.149, 22.406], [6.882, 6.546, 19.129], [-0.139, 4.196, 24.363], [3.364, 4.2, 24.364], [3.365, 2.782, 20.591], [6.682, 0.873, 16.864], [7.502, 7.713, 10.559], [1.058, 3.867, 16.562], [8.422, 2.099, 15.833], [10.337, 5.274, 20.754], [4.989, 10.118, 16.552], [1.747, 3.166, 11.668], [1.622, 5.427, 18.901], [9.852, 9.69, 12.697], [3.423, 5.311, 20.702], [8.75, 5.626, 14.568], [1.665, 0.711, 15.412], [1.76, 2.874, 14.933], [9.415, 0.17, 14.846], [8.57, 7.799, 18.659], [5.639, 4.668, 13.301], [5.097, 10.416, 18.785], [0.742, 5.432, 12.469], [9.046, 8.758, 16.458], [7.207, 3.953, 14.482]]}, "run_times": ["melt and quench of 2 cells with the learned potential PET-MAD, 64 runs (164 atoms): 2,328 to 7,603 s each on 4 vCPUs (AMD EPYC, Intel Xeon).", "r²SCAN relaxation, 128 runs (164 atoms): 131 to 1,027 s each on 16 vCPUs (AMD EPYC, Intel Xeon).", "HSE06 single point, 4 runs (164 atoms): 417 to 1,067 s each on 16 vCPUs (AMD EPYC, Intel Xeon)."]}